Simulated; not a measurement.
{"material": "amorphous SiO₂/largely crystalline HfO₂ with an oxide layer of 75% B and 25% Hg", "family": "dipole layers between amorphous silica and largely crystalline hafnia", "design": {"dopant": "Hg", "codopant": "B", "share": 75}, "added_cations_1e14_per_cm2": {"B": 5.44, "Hg": 1.81}, "method": "Learned potentials made this structure. NEP89 quenched the two films, and PET-MAD relaxed them, and then, with every mass set to 25 u, melted the middle of the stack at 5000 K, held it at 3200 K for 4.5 ps, cooled it to 1400 K in 9 ps and then to 100 K, and relaxed it. r²SCAN at 500 eV (PAW, Γ point, dipole correction) then relaxed it for up to 12 steps, towards 0.12 eV/Å. Atoms tagged 0 stayed where the potentials put them, and those tagged 2 moved as one body. The undoped stacks' and crystalline oxides' values were calculated beforehand in the DFT code, with the same PAW files. A threshold shift is the vacuum step of a blank, which is the same stack with a layer of HfO₂, less this stack's.", "check_against_measurements": "This method missed its check: for six elements, differences between mean shifts were 0.32 V off, where 0.25 was allowed and predicting no change gives 0.44. That supports a large change's direction, and not its size. The other quantities are unchecked. No measured shift was compared for B. No measured shift was compared for Hg.", "limits": "There is no silicon channel, gate metal or fixed charge, and the layer was put at the interface by hand. The potentials have no explicit long-range electrostatics. PET-MAD's energies favour large dipoles more than r²SCAN's do, so it probably exaggerates differences between layers. The slab's free faces can set its gap. The melt's height is fixed by an assumed volume for each oxide, which the added thickness mostly repeats.", "note": "This is one small glass. Its step scatters from glass to glass by 0.6 to 1.2 V, depending on the layer, so only the mean of many is a prediction. A state's shares are as the DFT code divides it among the atoms, and another division would give other shares.", "zero_of_the_shifts": "The blank only adds HfO₂ to HfO₂, which should shift nothing, yet its vacuum step lies 0.26 ± 0.05 V from that of the stack with no layer, for an unknown cause. So the zero of these shifts is unsure by about that much, and those from the blank were mostly more negative than the measured ones.", "threshold_shift_of_all_cells_V": {"mean": -0.563, "standard_error": 0.1, "cells": 96, "mean_from_the_stack_with_no_layer": -0.303}, "r2SCAN": {"vacuum_step_hafnia_less_silica_eV": -1.718, "slab_gap_eV": 3.386, "highest_filled_state_shares": {"O": 0.94, "Si": 0.0, "Hf": 0.03, "B": 0.03, "Hg": 0.0}, "lowest_empty_state_shares": {"O": 0.48, "Si": 0.06, "Hf": 0.0, "B": 0.01, "Hg": 0.44}, "threshold_shift_V": -0.668, "largest_force_left_eV_per_angstrom": 0.114, "dopants": {"B": {"effective_coordination_number": 2.8, "oxygen_bond_angstrom": 1.354, "share_of_its_oxygens_on_Si": 0.2, "share_of_its_oxygens_on_Hf": 0.6}, "Hg": {"effective_coordination_number": 2.05, "oxygen_bond_angstrom": 2.005, "share_of_its_oxygens_on_Si": 0.5, "share_of_its_oxygens_on_Hf": 0.0}}, "Si_O_Si_bridges": 44, "oxygens_on_one_Si": 8, "O_O_bonds": 0}, "structure_from_the_learned_potentials": {"cell_angstrom": [10.5, 10.5, 29.0], "elements": "O Si Si Si O O O Si O O O Si Si O Si O Si Si Si O Si O O Si O O O Si Si O O O O O Si O O Si O O Si O O O O Si O O Si O O O O Si O Si O O O Si Si O O Si O O O O O O O O Hf O O Hf O O O O Hf O O Hf Hf O Hf O O O Hf O Hf O O O O O Hf O Hf O O O Hf O O Hf O O Hf Hf O O Hf O O O O Hf Hf O O O O Hf O Hf O O Hf O O O Hf O O O Hf O Hf O O Hf B B O O O O O B O B O B O O O O B Hg Hg", "tags": "1110001111100100011011100101100111000101100000110010101100000111001000012121221112122112221111122121211122121111212222112211112222121122222211211111111111111111111", "positions_angstrom": [[4.488, 2.79, 12.218], [4.681, 4.294, 11.559], [6.414, 7.366, 9.292], [1.159, 3.825, 6.112], [6.919, 7.622, 6.127], [6.469, 1.469, 6.349], [10.321, 4.11, 10.005], [9.391, 3.455, 11.154], [1.932, 6.174, 17.49], [9.752, 1.033, 9.833], [3.275, 8.239, 10.962], [8.874, 3.632, 6.437], [10.361, 4.846, 8.612], [4.579, 0.391, 13.663], [3.841, 4.795, 5.915], [1.033, 4.197, 7.698], [7.846, 0.888, 7.026], [8.186, 1.084, 10.115], [4.186, 9.396, 10.238], [4.77, 3.497, 5.516], [7.425, 5.666, 11.75], [8.074, 2.642, 10.595], [2.892, 9.723, 15.278], [8.081, 8.376, 7.011], [1.217, 0.791, 8.348], [8.758, 4.754, 11.899], [1.856, 8.238, 7.529], [4.319, 9.47, 14.482], [0.43, 0.028, 9.552], [8.982, 2.022, 6.73], [10.392, 9.069, 8.981], [6.21, 4.62, 11.964], [5.579, 8.53, 10.084], [7.536, 6.958, 12.749], [2.26, 1.358, 7.246], [3.602, 4.779, 7.514], [3.718, 9.927, 8.739], [0.818, 1.173, 12.319], [2.317, 4.683, 5.323], [7.595, 0.167, 11.29], [3.947, 1.251, 12.392], [7.567, 8.204, 8.57], [1.594, 2.268, 6.097], [10.159, 4.002, 5.485], [4.715, 6.122, 5.594], [6.066, 3.047, 6.399], [3.982, 5.754, 11.985], [4.243, 8.221, 13.392], [0.318, 7.854, 8.004], [0.245, 6.421, 8.778], [1.006, 0.019, 11.108], [8.157, 9.908, 6.47], [2.373, 1.479, 12.627], [4.162, 3.597, 8.457], [10.445, 2.491, 11.922], [3.44, 7.282, 12.295], [7.372, 3.883, 5.875], [3.384, 2.216, 8.058], [7.768, 0.681, 8.612], [3.17, 9.232, 7.362], [5.41, 7.195, 6.604], [4.217, 4.054, 10.006], [7.128, 6.306, 10.263], [2.35, 9.284, 16.734], [5.585, 6.609, 8.118], [2.811, 0.039, 6.469], [4.282, 0.266, 11.109], [9.612, 7.793, 6.884], [8.996, 4.578, 7.76], [4.389, 8.449, 6.672], [5.712, 3.369, 7.971], [1.102, 8.221, 16.528], [4.173, 10.485, 23.248], [4.597, 5.586, 16.46], [5.645, 10.486, 21.864], [3.203, 10.458, 19.554], [2.88, 8.743, 23.621], [8.166, 6.984, 21.669], [4.433, 0.193, 17.914], [7.098, 8.669, 20.146], [0.602, 1.612, 18.032], [8.169, 3.485, 21.67], [0.241, 1.172, 16.126], [4.173, 3.486, 23.251], [6.757, 5.238, 22.155], [4.372, 1.792, 19.842], [3.078, 4.312, 16.306], [5.64, 6.987, 21.861], [0.074, 1.735, 23.672], [0.074, 8.737, 23.674], [5.751, 1.732, 18.296], [9.851, 3.202, 18.534], [8.217, 3.611, 19.595], [9.836, 0.706, 19.14], [1.664, 5.201, 19.943], [2.92, 10.487, 21.663], [5.321, 8.734, 23.676], [9.368, 5.319, 19.782], [9.425, 3.485, 23.252], [6.91, 3.57, 18.056], [1.507, 5.24, 22.149], [1.827, 1.736, 19.869], [10.04, 2.867, 14.673], [4.149, 3.03, 15.072], [1.51, 1.738, 22.148], [0.389, 6.989, 21.858], [9.423, 6.692, 17.74], [6.76, 1.736, 22.156], [7.171, 1.745, 19.947], [6.876, 10.44, 18.055], [5.504, 8.932, 17.635], [8.073, 6.948, 19.527], [5.645, 3.487, 21.864], [6.881, 5.247, 19.998], [1.509, 8.738, 22.147], [0.394, 10.487, 21.858], [0.072, 5.237, 23.674], [5.318, 5.237, 23.677], [10.288, 4.641, 16.313], [3.089, 3.48, 19.543], [9.423, 6.986, 23.251], [8.171, 10.48, 21.671], [4.157, 5.423, 19.41], [1.834, 8.744, 20.009], [4.35, 3.361, 17.835], [8.182, 10.336, 19.565], [2.918, 3.488, 21.667], [9.428, 10.484, 23.25], [8.132, 5.238, 23.625], [8.134, 1.738, 23.626], [0.234, 5.051, 18.257], [2.878, 5.242, 23.62], [1.924, 10.438, 17.814], [4.406, 8.684, 19.619], [6.759, 8.736, 22.154], [2.914, 6.996, 21.665], [0.393, 3.488, 21.859], [2.882, 1.739, 23.62], [4.17, 6.988, 23.249], [5.322, 1.736, 23.677], [3.002, 7.209, 19.45], [5.403, 9.129, 15.64], [8.132, 8.736, 23.627], [5.628, 5.193, 18.079], [1.27, 6.611, 13.911], [10.472, 1.568, 14.846], [1.63, 3.869, 15.046], [1.992, 6.481, 15.149], [6.012, 1.738, 16.139], [10.471, 6.319, 13.766], [0.163, 0.71, 13.753], [9.188, 8.048, 17.53], [6.517, 7.078, 18.078], [0.29, 3.836, 15.337], [1.837, 3.49, 17.855], [5.106, 2.339, 15.521], [3.432, 8.267, 17.449], [9.152, 8.673, 18.758], [1.949, 7.029, 12.826], [8.669, 8.597, 16.416], [1.664, 6.964, 16.38], [7.633, 8.817, 11.984], [9.279, 7.376, 14.946]]}, "structure_after_r2SCAN": {"cell_angstrom": [10.5, 10.5, 29.0], "elements": "O Si Si Si O O O Si O O O Si Si O Si O Si Si Si O Si O O Si O O O Si Si O O O O O Si O O Si O O Si O O O O Si O O Si O O O O Si O Si O O O Si Si O O Si O O O O O O O O Hf O O Hf O O O O Hf O O Hf Hf O Hf O O O Hf O Hf O O O O O Hf O Hf O O O Hf O O Hf O O Hf Hf O O Hf O O O O Hf Hf O O O O Hf O Hf O O Hf O O O Hf O O O Hf O Hf O O Hf B B O O O O O B O B O B O O O O B Hg Hg", "tags": "1110001111100100011011100101100111000101100000110010101100000111001000012121221112122112221111122121211122121111212222112211112222121122222211211111111111111111111", "positions_angstrom": [[4.439, 2.713, 12.156], [4.613, 4.238, 11.547], [6.413, 7.36, 9.283], [1.159, 3.825, 6.112], [6.919, 7.622, 6.127], [6.469, 1.469, 6.349], [10.295, 4.128, 10.009], [9.366, 3.446, 11.14], [1.572, 5.966, 17.269], [9.737, 0.977, 9.879], [3.21, 8.126, 10.808], [8.874, 3.632, 6.437], [10.361, 4.846, 8.612], [4.475, 0.335, 13.644], [3.841, 4.795, 5.915], [1.033, 4.197, 7.698], [7.846, 0.888, 7.026], [8.168, 1.061, 10.119], [4.149, 9.333, 10.213], [4.77, 3.497, 5.516], [7.354, 5.621, 11.718], [8.066, 2.62, 10.576], [2.674, 9.573, 15.046], [8.081, 8.376, 7.011], [1.217, 0.791, 8.348], [8.681, 4.718, 11.884], [1.856, 8.238, 7.529], [4.154, 9.356, 14.354], [0.432, 0.015, 9.528], [8.982, 2.022, 6.73], [10.392, 9.069, 8.981], [6.132, 4.591, 11.942], [5.57, 8.505, 10.095], [7.414, 6.922, 12.714], [2.26, 1.358, 7.246], [3.602, 4.779, 7.514], [3.718, 9.927, 8.739], [0.771, 1.137, 12.23], [2.317, 4.683, 5.323], [7.543, 0.148, 11.278], [3.86, 1.193, 12.358], [7.567, 8.204, 8.57], [1.594, 2.268, 6.097], [10.159, 4.002, 5.485], [4.715, 6.122, 5.594], [6.066, 3.047, 6.399], [3.864, 5.661, 11.984], [4.14, 8.174, 13.212], [0.318, 7.854, 8.004], [0.245, 6.421, 8.778], [1.065, -0.002, 11.041], [8.157, 9.908, 6.47], [2.301, 1.443, 12.632], [4.162, 3.597, 8.457], [10.466, 2.509, 11.875], [3.322, 7.205, 12.17], [7.372, 3.883, 5.875], [3.384, 2.216, 8.058], [7.768, 0.681, 8.612], [3.17, 9.232, 7.362], [5.41, 7.195, 6.604], [4.172, 4.038, 9.996], [7.104, 6.271, 10.236], [2.055, 9.056, 16.444], [5.585, 6.609, 8.118], [2.811, 0.039, 6.469], [4.21, 0.175, 11.12], [9.612, 7.793, 6.884], [8.996, 4.578, 7.76], [4.389, 8.449, 6.672], [5.712, 3.369, 7.971], [0.849, 7.976, 16.137], [3.752, 10.216, 22.932], [4.223, 5.305, 16.141], [5.224, 10.217, 21.547], [2.795, 10.2, 19.264], [2.459, 8.474, 23.304], [7.744, 6.715, 21.353], [4.063, -0.082, 17.681], [6.656, 8.406, 19.791], [0.205, 1.369, 17.76], [7.747, 3.216, 21.354], [-0.206, 0.91, 15.885], [3.752, 3.217, 22.935], [6.336, 4.969, 21.839], [3.961, 1.553, 19.561], [2.683, 4.056, 15.973], [5.219, 6.718, 21.545], [-0.347, 1.466, 23.355], [-0.348, 8.468, 23.358], [5.346, 1.483, 18.014], [9.448, 2.963, 18.184], [7.819, 3.343, 19.278], [9.433, 0.49, 18.881], [1.253, 4.916, 19.645], [2.498, 10.218, 21.347], [4.9, 8.465, 23.36], [8.965, 5.043, 19.481], [9.004, 3.216, 22.936], [6.523, 3.309, 17.745], [1.085, 4.971, 21.833], [1.417, 1.48, 19.568], [9.584, 2.636, 14.475], [3.768, 2.755, 14.812], [1.089, 1.468, 21.832], [-0.032, 6.72, 21.542], [9.1, 6.467, 17.5], [6.339, 1.467, 21.84], [6.761, 1.492, 19.65], [6.517, 10.221, 17.759], [5.186, 8.667, 17.497], [7.688, 6.678, 19.209], [5.224, 3.218, 21.548], [6.486, 4.978, 19.688], [1.088, 8.469, 21.831], [-0.027, 10.218, 21.542], [-0.35, 4.968, 23.358], [4.897, 4.968, 23.361], [9.95, 4.498, 15.983], [2.69, 3.232, 19.234], [9.002, 6.717, 22.935], [7.75, 10.211, 21.355], [3.76, 5.169, 19.1], [1.414, 8.473, 19.691], [3.946, 3.106, 17.545], [7.791, 10.089, 19.269], [2.496, 3.219, 21.351], [9.007, 10.214, 22.934], [7.71, 4.969, 23.309], [7.713, 1.469, 23.31], [-0.153, 4.804, 17.959], [2.456, 4.973, 23.304], [1.552, 10.188, 17.514], [3.997, 8.417, 19.378], [6.337, 8.467, 21.838], [2.492, 6.726, 21.349], [-0.029, 3.219, 21.543], [2.46, 1.47, 23.304], [3.749, 6.719, 22.933], [4.9, 1.467, 23.361], [2.597, 6.943, 19.152], [5.174, 8.928, 15.515], [7.71, 8.466, 23.311], [5.233, 4.914, 17.757], [1.117, 6.403, 13.676], [10.104, 1.361, 14.619], [1.227, 3.547, 14.734], [1.793, 6.135, 14.934], [5.617, 1.475, 15.898], [10.342, 6.086, 13.473], [-0.03, 0.562, 13.534], [8.852, 7.811, 17.238], [6.156, 6.774, 17.766], [-0.107, 3.615, 15.044], [1.441, 3.242, 17.538], [4.712, 2.008, 15.215], [3.105, 8.019, 17.175], [8.744, 8.449, 18.457], [1.822, 7.01, 12.696], [8.402, 8.322, 16.088], [1.411, 6.714, 16.116], [7.55, 8.79, 11.956], [9.089, 7.07, 14.674]]}, "run_times": ["melt and quench of 2 cells with the learned potential PET-MAD, 64 runs (163 atoms): 2,008 to 6,392 s each on 4 vCPUs (AMD EPYC, Intel Xeon).", "r²SCAN relaxation, 120 runs (163 atoms): 135 to 1,587 s each on 16 vCPUs (AMD EPYC, Intel Xeon).", "HSE06 single point, 3 runs (163 atoms): 745 to 1,022 s each on 16 vCPUs (Intel Xeon)."]}